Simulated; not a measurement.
{"formula": "Mg6Rh5Ga", "space_group": "Immm", "property": "orbital make-up of the electronic states", "method": {"name": "r²SCAN, with Löwdin's projections of the states", "program": "our DFT code", "known_error": "In our tests on 61 crystals, our DFT code and VASP agreed within 0.05 eV on a centre and 1 point on a share nine times in ten, but another choice of orbitals often changes a share by 10 to 60% of itself, and typically moves a centre by 0.1 eV, or by 0.3 for an early metal's d and 0.7 for a metal's p."}, "notes": ["Our DFT code projects the states on free atoms' orbitals, made orthogonal by Löwdin's method, and our own script averages over energy, so counts and shares are approximate.", "A shell's centre is the mean energy of the middle 80% of its filled states, over all its element's atoms, and its marks are the means around their 10% and 90% points. Its count includes its share of the bonds, so a formally empty shell has one too.", "Energies are from the Fermi level, and states are counted down to −12 eV, or −17 for Ga 4s and Ga 4p. A shell may have gaps between its marks, so its centre is a mean and needn't be a level. Weight in a distant band can pull a mark far out, and the centre too.", "Densities of states are of both spins, and are converged to about 5%, except beside narrow peaks and in dips. Those at the Fermi level are averaged over about 0.1 eV, so beside a steep edge they take in its tail.", "The rest of the states lies in shells that aren't named, such as most elements' outer s, or in no orbital, as between the atoms. Most metals' empty p shells aren't projected on, so their neighbours' counts and shares take in part of that weight."], "values": {"filled_shells": {"Rh 4d": {"electrons_per_atom": 8.9, "centre_eV": -1.98, "lower_mark_eV": -3.5, "upper_mark_eV": -0.9}, "Ga 4s": {"electrons_per_atom": 1.5, "centre_eV": -6.84, "lower_mark_eV": -8.3, "upper_mark_eV": -2.2}, "Ga 4p": {"electrons_per_atom": 2.9, "centre_eV": -3.1, "lower_mark_eV": -5.3, "upper_mark_eV": -0.6}}, "states_at_the_fermi_level_per_eV_per_atom": 0.26, "mean_states_per_eV_per_atom_in_ranges_from_the_fermi_level": {"−1.5 to 0 eV": 1.08, "−0.3 to 0 eV": 0.31, "0 to 0.3 eV": 0.23, "0 to 1.5 eV": 0.32}, "shares_at_the_fermi_level_percent": {"Rh 4d": 50, "Ga 4p": 13, "Ga 4s": 2, "the rest": 35}, "states_at_the_fermi_level_per_eV_per_atom_of_its_element": {"Rh 4d": 0.32, "Ga 4s": 0.073, "Ga 4p": 0.4}}, "structure": {"cell": {"a": 4.349, "b": 6.411, "c": 12.954}, "sites": [["Mg", "4g", 0, 0.2257, 0], ["Mg", "8l", 0, 0.2622, 0.3269], ["Rh", "2b", 0, 0.5, 0.5], ["Rh", "4i", 0, 0, 0.1695], ["Rh", "4j", 0.5, 0, 0.3491], ["Ga", "2c", 0.5, 0.5, 0]], "relaxed_in": "r²SCAN", "starting_structure": "a calculated one from the Alexandria database"}, "ground_state": {"method": "r²SCAN", "program": "our DFT code", "energy_above_hull_meV_per_atom": 47, "magnetic_order": "none"}, "notes_on_the_results": {"notes": ["Within 1.5 eV of the Fermi level the density of states, per eV and atom and averaged over about 0.1 eV, is highest (2.13) at −1.25 eV. It stays above half of that from −2.18 to −0.88 eV, which reaches beyond those 1.5 eV. Within 1.5 eV of the Fermi level it is lowest (0.21) at +0.30 eV."]}, "run_times": {"this_property": ["Our DFT code, r²SCAN single point with density of states (12 atoms, 9×9×9 k-mesh, 16×16×16 k-mesh for the density of states): 54 s on 16 vCPUs (AMD EPYC)."]}}